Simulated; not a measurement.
{"formula": "V2Ni9Sn", "space_group": "P4/mmm", "property": "magnetic ordering temperature, exchange couplings and magnons", "method": {"name": "r²SCAN linear response, with a classical Monte Carlo", "program": "The DFT code and UppASD 6.0.2"}, "notes": ["The spins are turned slightly, with all the electrons free to relax, and the energy is mapped on E = −Σ J e·e over pairs of unit vectors, so a positive J favours parallel spins.", "The Curie–Weiss temperature is much rougher than an ordering temperature, and can have the wrong sign where couplings compete.", "A coupling's neighbours are the number of such pairs that an atom of its first site has, on average.", "An element's sites are numbered as they come in the structure.", "The values leave out spin–orbit coupling.", "The remaining notes are on the crystal's structure and ground state.", "r²SCAN can give a metal moments that are too large, or that the real one lacks, and can choose the wrong order."], "caution": "Some of these results are doubtful; see the notes after them.", "values": {"curie_temperature_K": 137, "mean_field_temperature_K": 158, "curie_weiss_temperature_K": 158, "model_keeps_the_order": true, "magnon_bandwidth_meV": 141, "spin_wave_stiffness_meV_Å2": 899, "exchange_stiffness_pJ_per_m": 4.1, "mean_spins_with_what_they_induce_μB": {"V": 0.78}, "chief_couplings": [{"pair": "V–V", "distance_Å": 3.52, "neighbours": 1, "J_meV": -1.25}, {"pair": "V–V", "distance_Å": 3.58, "neighbours": 4, "J_meV": -0.6}, {"pair": "V–V", "distance_Å": 5.02, "neighbours": 4, "J_meV": 2.06}, {"pair": "V–V", "distance_Å": 5.06, "neighbours": 4, "J_meV": 4.0}, {"pair": "V–V", "distance_Å": 7.16, "neighbours": 4, "J_meV": 1.55}, {"pair": "V–V", "distance_Å": 10.17, "neighbours": 4, "J_meV": 0.8}]}, "structure": {"cell": {"a": 3.58, "c": 10.734}, "sites": [["V", "2g", 0, 0, 0.3362], ["Ni", "1c", 0.5, 0.5, 0], ["Ni", "2e", 0, 0.5, 0.5], ["Ni", "2h", 0.5, 0.5, 0.3404], ["Ni", "4i", 0, 0.5, 0.1819], ["Sn", "1a", 0, 0, 0]], "relaxed_in": "r²SCAN", "starting_structure": "a calculated one from the Alexandria database"}, "ground_state": {"method": "r²SCAN", "program": "dft", "energy_above_hull_meV_per_atom": 34, "magnetic_order": "ferromagnetic", "kind_of_order_is_decided_in_this_method": false}, "notes_on_the_results": {"notes": ["In this calculation it is a metal. The moment on Ni1 (0.24 μB) counts as induced, and not as a spin. Induced moments are by Hirshfeld's partitioning.", "All of one atom's couplings add up to: V +40.9 meV. The model fades them out between 12 and 24 Å, and each sum is of the faded ones, though the chief couplings are given whole. Couplings that aren't listed change these sums markedly.", "In the model this order is stable against every small turn, so no spiral, canting or other order lies lower.", "Moments this small change their size as they turn, which the model leaves out, so the temperatures may be wrong by a factor of two or more.", "The magnons are from linear spin-wave theory without anisotropy. The higher magnons would be broadened by the electrons' spin flips. The model holds these small moments at a fixed size, so its magnons may be far off.", "The response is on a k-mesh of 980 points, with a smearing of 0.1 eV.", "A metal's distant couplings converge slowly. In our test on 142 metals of up to 16 atoms, by the force theorem, a k-mesh 1.5 times as fine, with the couplings faded out by 36 Å, changed the mean-field temperature by a median 1%. It changed those stiffnesses and magnon speeds that we would give as values by a median 3%, and one in ten by over 14%, and it reversed the order's stability against small turns in 9 of the metals.", "The remaining notes are on the crystal's structure and ground state.", "The magnetic order is undecided, since the lowest states are too close to rank with confidence."]}, "run_times": {"this_property": ["r²SCAN single point (12 atoms, 128 k-points, spin-polarised, light settings): 26 s on 4 vCPUs (Intel Xeon).", "r²SCAN single point with exchange couplings (12 atoms, 980 k-points, spin-polarised): 14 min on 16 vCPUs (Intel Xeon).", "UppASD, classical Heisenberg Monte Carlo temperature scan with the model's ground state and spin waves (2 spins and 828 couplings per cell, supercells of some thousands of spins): 6.2 min on 2 vCPUs (AMD EPYC).", "Together these used 4.1 vCPU-hours."]}}